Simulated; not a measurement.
{"formula": "Ba(O2)2", "space_group": "P2_1/c", "property": "a calculation that gave no result", "of": {"calculation": "magnetocrystalline anisotropy", "settings": {"functional": "r2SCAN", "self-consistent": false}}, "method": {"name": "magnetocrystalline anisotropy, for the crystal as relaxed in r²SCAN", "program": "dft"}, "notes": ["The remaining notes are on the crystal's structure and ground state.", "Where the moments lie on non-metals, the gap in r²SCAN can be far narrower than a hybrid functional's.", "r²SCAN can choose the wrong magnetic order, or give one to a crystal that really has none."], "caution": "The crystal's structure or ground state is in some doubt; see the notes after the results.", "structure": {"cell": {"a": 4.229, "b": 10.236, "c": 8.099, "beta": 104.63}, "sites": [["Ba", "4e", 0.1848, 0.1618, 0.3193], ["O", "4e", 0.1315, 0.0728, 0.7303], ["O", "4e", 0.2267, 0.7081, 0.5076], ["O", "4e", 0.2945, 0.0129, 0.6326], ["O", "4e", 0.4209, 0.7122, 0.4024]], "relaxed_in": "r²SCAN", "starting_structure": "a calculated one from the Alexandria database"}, "ground_state": {"method": "r²SCAN", "program": "dft", "energy_above_hull_meV_per_atom": 57, "magnetic_order": "ferromagnetic", "kind_of_order_is_decided_in_this_method": false}, "notes_on_the_results": {"notes": ["The anisotropy is not settled, since second variation couldn't be solved, and self-consistent runs alone aren't made for an order of so low a symmetry. The finest k-mesh has 48 points, with a smearing of 0.05 eV.", "The remaining notes are on the crystal's structure and ground state.", "Started from a learned potential's guess instead, DFT relaxes the crystal into another form, with space group P2_1/c and 16.13 Å³ per atom, which is 14 meV per atom lower, and which the energy above the hull doesn't count."]}, "run_times": {"this_calculation": ["r²SCAN single point with force-theorem magnetic anisotropy, stopped by an error (20 atoms, 48 k-points, spin-polarised): 33 s on 16 vCPUs (AMD EPYC).", "r²SCAN single point (20 atoms, 48 k-points, spin-polarised): 10 s on 16 vCPUs (AMD EPYC).", "pymatgen, Ewald sums of magnetic dipoles: 1 s on 4 vCPUs (AMD EPYC).", "Together these used 12 vCPU-minutes."]}}